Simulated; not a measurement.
{"formula": "InTe", "space_group": "R-3m", "property": "point defect", "of": {"defect": "Te vacancy"}, "method": {"name": "r²SCAN+rVV10 supercell at one k-point, searched from several starting structures in PBEsol, corrected for its size, and set against HSE06's band edges", "program": "VASP 6.6.1, with our DFT code for the band edges and the permittivity, and pydefect 0.10.1 for the correction", "known_error": "Seven anion vacancies' levels were 0.6 eV from measured ones on average; formation energies were 0.5 eV off for Schottky and Frenkel pairs, nearly all in halides, and a like calculation of neutral oxygen vacancies was 0.8 eV off."}, "notes": ["Charges from +2 to −4 were calculated, in a supercell of 48 atoms whose images lie 12.7 Å apart. There, at one mean-value k-point, away from Γ, VASP relaxed 20 defect structures with PBEsol, and then, with r²SCAN+rVV10, the best at each charge that the defect held. A relaxation stops, often at its first step in the second functional, once it is predicted to gain under 4 meV more in the first or 8 meV in the second, and that gain is counted. One that runs out of steps may have up to 50 meV left. The size correction (after Kumagai and Oba) uses a static permittivity of 8.7 to 11.7 by axis.", "The remaining notes are on the crystal's structure and ground state.", "Without spin–orbit coupling, a narrow gap in r²SCAN+rVV10 of a compound of Sb, Te, Hg or Tl can be too wide as well as too narrow."], "caution": "Some of these results are doubtful; see the notes after them.", "values": {"host_band_gap_eV": 0.96, "stable_charges": [0, -1, -2], "transition_levels": [{"charges": "0/-1", "above_valence_band_eV": 0.49, "below_conduction_band_eV": 0.47}, {"charges": "-1/-2", "above_valence_band_eV": 0.62, "below_conduction_band_eV": 0.33}], "formation_energy_with_fermi_level_at_valence_band_top_eV": {"0": 1.48, "-1": 1.96, "-2": 2.59, "-3": 4.17}, "formation_energy_with_fermi_level_in_mid_gap_eV": 1.48, "growth_for_these_energies": {"favours_the_defect": "most", "chemical_potentials_from_elements_at_0_K_eV": {"Te": -0.84}, "in_equilibrium_with": ["solid In₄Te₃ from the Materials Project"]}, "opposite_growth": {"chemical_potentials_from_elements_at_0_K_eV": {"Te": -0.37}, "in_equilibrium_with": ["solid In₇Te₁₀ from the Materials Project"], "adds_to_formation_energy_eV": 0.47}, "unpaired_electrons": {"0": 0, "-1": 1, "-2": 0}, "capture_of_a_carrier": {"charge_before": -1, "captures": "hole", "zero_phonon_line_eV": 0.49, "relaxation_energy_eV": 0.32, "mean_phonon_energy_meV": 9, "huang_rhys_factor": 36.3, "classical_barrier_to_nonradiative_capture_eV": 0.02, "emission_peak_if_radiative_eV": null, "emission_width_at_300_K_eV": null}}, "structure": {"cell": {"a": 4.317, "c": 26.71}, "sites": [["In", "6c", 0, 0, 0.052], ["Te", "6c", 0, 0, 0.2298]], "relaxed_in": "r²SCAN+rVV10", "starting_structure": "a calculated one from the Alexandria database"}, "ground_state": {"method": "r²SCAN+rVV10", "program": "our DFT code", "energy_above_hull_meV_per_atom": 0, "magnetic_order": "none"}, "notes_on_the_results": {"notes": ["Aligned by the mean electrostatic potential, HSE06's valence-band top lies 0.15 eV below r²SCAN+rVV10's, and its conduction-band bottom 0.21 eV above r²SCAN+rVV10's, whose gap is 0.59 eV with the supercell's settings. These values leave out spin–orbit coupling, which narrows the ground state's gap by 0.10 eV. Unless it is said below, a deep level stays put while those edges move, so its depth changes by that edge's shift.", "At a charge of 0, its 3 nearest In (at first 2.85 Å away) move by up to 0.3 Å outwards and 0.5 Å inwards. At a charge of −1, with one unpaired electron and 46% of the atoms' spin on three In, its 3 nearest In (at first 2.85 Å away) move by 0.3 to 0.8 Å inwards. At a charge of −2, one In atom nearby moves 1.1 Å towards the site, and then has 3 In at 2.85 to 2.95 Å and 2 Te at 3.12 to 3.21 Å, while 2 other In atoms move 0.6 Å towards the site.", "At a charge of −1 the defect can capture a hole from the valence-band top, which frees 0.49 eV. The atoms then move, by 10.1 amu^½ Å in mass-weighted distance, and give 0.32 eV to phonons, so the emission peaks at 0.17 eV. Of that relaxation, 0.03 eV is the correction for the cell's size, mostly for the ions' polarisation beyond it. The motion and its forces are only those within the cell. By the forces that set off that motion, the phonons' mean energy is 9 meV, and so the Huang–Rhys factor is 36. That makes the band 0.12 eV wide at half its height in the cold, and 0.30 eV at 300 K. The two states' parabolas cross 0.02 eV up, which is the classical barrier to capture without light. Any error in HSE06's gap passes into these energies. Stiff modes rule the phonons' mean energy, so the Huang–Rhys factor is a lower bound. By these energies so much of what the capture frees goes to phonons that it would hardly give light, so its peak and width are only for information. In our tests in GaN, this method's emission peaks were 0.15 to 0.9 eV too low.", "With the Fermi level at the valence-band top, the formation energy is 5.70 eV at a charge of −4. By these runs that charge is never stable, and in a larger cell the defect may not keep it.", "The size correction reaches 1.8 eV, so the energy at a charge of −3 is less sure. The charge −1 is stable by only 0.07 eV, which is within this method's error, so it may not be stable at all. Only the nearest neighbours are listed, so longer bonds may be left out."]}, "run_times": {"this_property": ["Our DFT code, r²SCAN single point, 2 runs (4 atoms): 5 s (81 k-points) and 7 s (338 k-points) on 4 vCPUs (AMD EPYC).", "Our DFT code, r²SCAN single point with band energies, 2 runs (4 atoms, 196 k-points): 7 s (bands at 9 k-points) and 9 s (bands at 88 k-points) on 4 vCPUs (AMD EPYC).", "Our DFT code, HSE06 single point with band energies (4 atoms, 100 k-points, bands at 2 k-points): 6.8 min on 16 vCPUs (AMD EPYC).", "Our DFT code, r²SCAN single point with band energies (4 atoms, 196 k-points, bands at 4 k-points): 7 s on 4 vCPUs (AMD EPYC).", "Our DFT code, r²SCAN DFPT Γ-point phonons, permittivity and Born charges with their ground state (4 atoms, 338 k-points, further k-points of its own for the field's response): 43 s on 16 vCPUs (AMD EPYC).", "pydefect, finite-size charge corrections, 22 runs: 2 to 3 s each on 4 vCPUs, summing to 51 s.", "Its runs, timed or not, include those on the perfect crystal, and any on an element, but not those behind its hull of competing phases."]}}